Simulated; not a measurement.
{"title": "Al(CH₃)₃(g) + H* → Al(CH₃)₂* + CH₄(g), at a surface N atom on H-covered InN(000-1)", "sort": "exchange with a surface group", "process": "epitaxy on InN from the vapour, or its doping, pretreatment or contamination", "equation": "Al(CH₃)₃(g) + H* → Al(CH₃)₂* + CH₄(g)", "surface": "H-covered InN(000-1): the face that ends in N. Three top atoms in four bear H. The site is a surface N atom. In the equation, * marks a group on the surface.", "molecules": ["trimethylaluminium"], "series": [{"series": "exchange with a surface group, as the crystal changes (reaction: Al(CH₃)₃(g) + H* → Al(CH₃)₂* + CH₄(g); face: (000-1); cover of the other sites: H)", "what_changes": "the crystal", "here": "InN, at a surface N atom, with one top atom in four uncovered"}, {"series": "exchange with a surface group, as the face changes (reaction: Al(CH₃)₃(g) + H* → Al(CH₃)₂* + CH₄(g); crystal: InN; cover of the other sites: H)", "what_changes": "the face", "here": "(000-1), at a surface N atom, with one top atom in four uncovered"}, {"series": "exchange with a surface group, as the reaction changes (crystal: InN; face: (000-1); cover of the other sites: H; at a surface N atom, with one top atom in four uncovered)", "what_changes": "the reaction", "here": "Al(CH₃)₃(g) + H* → Al(CH₃)₂* + CH₄(g)"}], "method": {"slab": "The slab has 8 atomic layers, and was built at the bulk's r²SCAN+rVV10 lattice constants. Its lowest two layers are held, as is the underside's ending of H on three dangling bonds in four and NH₃ on the fourth. The top's reconstruction and cover were chosen, and weren't tested against others. For this record DFT relaxed all but the 45 held atoms of the slab's 126 (In₄₈N₅₁H₂₇), in a periodic cell of 12.25 by 12.25 Å at 120° (1.30 nm²) that is 27.5 Å high.", "dft": "Plane-wave PAW DFT in our DFT code, with a cutoff of 510 eV (around which the plane waves fade out), a 2×2 mesh of k-points shifted from Γ by 0.5 and 0.5 of a step, Gaussian smearing of 0.02 eV and a dipole correction. Each gas is one molecule in a box, at the same cutoff. Structures were converged on r²SCAN+rVV10's own forces, to 0.03 eV/Å unless a doubt says otherwise, by our optimiser, in which a learned potential only chooses the next point. Each energy is then a single point with a search for lower electronic states, magnetic ones included. The values in HSE06-D3(BJ), rev-vdW-DF2, RPBE and ωB97M-V are such single points on r²SCAN+rVV10's structures, and not those methods' own minima or saddles. RPBE has no dispersion term, so can put a state that dispersion binds, as it does a large adsorbed molecule, far too high.", "search": "Paths were searched with the potential PET-MAD (PET-MAD-S 1.6, learned from r²SCAN without spin), with D3(BJ) added. From 1 choice of reacting atoms it relaxed 112 poses with the bonds half made, tried to climb from 16 of them to saddles, and drove the bonds from 10 other starts, and found 25 paths, repeats included. 3 of the lowest paths were then tried in DFT. The record gives one that runs downhill from the gas if there is one, and otherwise the lowest, preferring those without side reactions. Each saddle has a negative curvature in DFT, and was followed down on both sides. A lower path, or another reaction altogether, may exist. Any barrier between the gas and the path's start wasn't searched for in DFT.", "zero_point_terms": "They are harmonic, from the vibrations of 18 atoms at and around the reacting bonds, with all the others held. Each is for r²SCAN+rVV10's own states, and needn't suit a method whose value is between others.", "warnings": "The optimiser's points go through the program's interface for dynamics, which can warn of a trajectory's energy whenever the search jumps to an unrelated structure. A real change of electronic state at a given structure shows against its single point, and is then listed as a doubt."}, "known_errors": ["This sort of step hasn't been checked against measurements. Where 17 of our saddles' energies from the gas were set against experiments, mostly for small molecules on silicon and metals, r²SCAN+rVV10 was off by 0.38 eV on average (70% of their mean size), and too low in 16. On the same structures the error was 0.30 eV (55%) in rev-vdW-DF2, 0.28 eV (51%) in RPBE.", "In 94 random steps of this kind, a second search with two to four times the tries found a path more than 0.1 eV lower, or one with no barrier, in 6, where barriers averaged 1.0 eV. Six slower ones hadn't ended, and neither search can find a mechanism that wasn't among its routes.", "On our structures, mostly of non-metals, VASP's single points repeated 133 of r²SCAN+rVV10's barriers to 0.008 eV on average (1% of their mean size), and 159 reaction energies to 0.012 eV (1%). A finer k-mesh moved such values by under 0.01 eV on average (under 1%), and by 0.17 eV at most.", "Energies are electronic ones, extrapolated to no smearing, with no zero-point, thermal or entropy terms and no spin–orbit coupling. They hold for this slab and coverage, and the slab's size wasn't varied for this case."], "reacting_bonds": {"site_and_mechanism": "the molecule's C atom bonds to the surface group's H atom, and the rest of the molecule stays on the surface", "bonds_to_form": ["C128–H125"], "bonds_to_break": ["Al127–C128", "N6–H125"], "pairs_that_the_search_drew_together": ["Al127–N6"]}, "outcome": "One saddle was found on the path.", "values": [{"quantity": "barrier", "definition": "The energy of the saddle less that of the path's start.", "eV": {"r²SCAN+rVV10": 1.53, "HSE06-D3(BJ)": 1.64, "rev-vdW-DF2": 1.39, "RPBE": 1.36, "ωB97M-V": 1.78}, "agreement": "The slab's 4 methods with dispersion span 0.39 eV, or 25% of r²SCAN+rVV10's value.", "zero_point_term_to_add_eV": {"r²SCAN+rVV10": -0.13}}, {"quantity": "saddle's energy from the gas", "definition": "The energy of the saddle less that of the reactants apart. It's negative where the saddle lies below the gas's level.", "eV": {"r²SCAN+rVV10": -0.91, "HSE06-D3(BJ)": -0.98, "rev-vdW-DF2": -0.72, "RPBE": 0.29, "ωB97M-V": -0.75}, "agreement": "The slab's 4 methods with dispersion agree on the sign, and span 0.26 eV, or 29% of r²SCAN+rVV10's value. RPBE, without dispersion, has the opposite sign to r²SCAN+rVV10.", "zero_point_term_to_add_eV": {"r²SCAN+rVV10": -0.06}}, {"quantity": "reverse barrier", "definition": "The energy of the saddle less that of the path's end.", "eV": {"r²SCAN+rVV10": 0.51, "HSE06-D3(BJ)": 0.52, "rev-vdW-DF2": 0.57, "RPBE": 0.76, "ωB97M-V": 0.66}, "agreement": "The slab's 4 methods with dispersion span 0.15 eV, or 29% of r²SCAN+rVV10's value.", "zero_point_term_to_add_eV": {"r²SCAN+rVV10": -0.11}}, {"quantity": "adsorption energy", "definition": "The energy of the path's start less that of the reactants apart. It's negative where the gas binds, before it reacts. Only places near the reacting sites were searched.", "eV": {"r²SCAN+rVV10": -2.44, "HSE06-D3(BJ)": -2.62, "rev-vdW-DF2": -2.11, "RPBE": -1.07, "ωB97M-V": -2.54}, "agreement": "The slab's 4 methods with dispersion agree on the sign, and span 0.51 eV, or 21% of r²SCAN+rVV10's value. RPBE, without dispersion, has the same sign as r²SCAN+rVV10.", "zero_point_term_to_add_eV": {"r²SCAN+rVV10": 0.08}}, {"quantity": "reaction energy", "definition": "The energy of the products apart less that of the reactants apart. It's negative where the step releases energy. The surface after was relaxed from this path's end, and may not be in its lowest form.", "eV": {"r²SCAN+rVV10": -1.22, "HSE06-D3(BJ)": -1.26, "rev-vdW-DF2": -1.12, "RPBE": -0.58, "ωB97M-V": -1.19}, "agreement": "The slab's 4 methods with dispersion agree on the sign, and span 0.14 eV, or 11% of r²SCAN+rVV10's value. RPBE, without dispersion, has the same sign as r²SCAN+rVV10.", "zero_point_term_to_add_eV": {"r²SCAN+rVV10": 0.01}}, {"quantity": "reaction energy to the lowest product found", "definition": "The same equation's energy, to the lowest product of a separate search over sites and conformers, which a learned potential proposed and DFT relaxed. No path to that product was calculated. This case's series take this value. In it N6 is bonded to Al127, In17, In20 and In16; Al127 is bonded to C132, C136, N6 and N10.", "eV": {"r²SCAN+rVV10": -1.62, "HSE06-D3(BJ)": -1.65, "rev-vdW-DF2": -1.48, "RPBE": -0.88, "ωB97M-V": -1.54}, "agreement": "The slab's 4 methods with dispersion agree on the sign, and span 0.17 eV, or 10% of r²SCAN+rVV10's value. RPBE, without dispersion, has the same sign as r²SCAN+rVV10."}, {"quantity": "reaction energy before anything leaves", "definition": "The energy of the path's end less that of the reactants apart.", "eV": {"r²SCAN+rVV10": -1.42, "HSE06-D3(BJ)": -1.5, "rev-vdW-DF2": -1.29, "RPBE": -0.48, "ωB97M-V": -1.41}, "agreement": "The slab's 4 methods with dispersion agree on the sign, and span 0.21 eV, or 15% of r²SCAN+rVV10's value. RPBE, without dispersion, has the same sign as r²SCAN+rVV10.", "zero_point_term_to_add_eV": {"r²SCAN+rVV10": 0.06}}, {"quantity": "desorption energy of what leaves", "definition": "The energy of the products apart less that of the path's end. It includes the surface's relaxation afterwards, and no barrier to it was searched for.", "eV": {"r²SCAN+rVV10": 0.2, "HSE06-D3(BJ)": 0.24, "rev-vdW-DF2": 0.17, "RPBE": -0.1, "ωB97M-V": 0.22}, "agreement": "The slab's 4 methods with dispersion agree on the sign, and span 0.07 eV, or 35% of r²SCAN+rVV10's value. RPBE, without dispersion, has the opposite sign to r²SCAN+rVV10.", "zero_point_term_to_add_eV": {"r²SCAN+rVV10": -0.05}}], "rate_constants": {"about": "log₁₀ of rates in s⁻¹ over one saddle at one site, by harmonic transition-state theory. Each takes its method's energies, and r²SCAN+rVV10's quantum vibrations of the atoms that the zero-point terms cover, with those under 50 cm⁻¹ raised to that. The spread is that of the methods with dispersion. It isn't the whole error, since tunnelling, other paths, anharmonic motion and the other atoms' entropy are left out. None is given where a barrier is too low for the theory, or from a molecule that the method binds by under 3kT. They haven't been checked against measurements, and aren't rates of growth or etching.", "tables": [{"of": "From the gas over the saddle. It's for a free site and an ideal gas at 1 Torr, and holds while adsorbed molecules mostly desorb again. None is given where they would mostly fill the site.", "rates": [{"celsius": 550, "log10_per_second": {"r²SCAN+rVV10": null, "HSE06-D3(BJ)": null, "rev-vdW-DF2": 4.3, "RPBE": -1.9, "ωB97M-V": null}}, {"celsius": 700, "log10_per_second": {"r²SCAN+rVV10": null, "HSE06-D3(BJ)": null, "rev-vdW-DF2": 3.7, "RPBE": -1.5, "ωB97M-V": 3.8}}]}, {"of": "From the path's start over the saddle. The molecule can desorb instead, so this doesn't rank gases by how readily they react.", "rates": [{"celsius": 400, "log10_per_second": {"r²SCAN+rVV10": 3.2, "HSE06-D3(BJ)": 2.3, "rev-vdW-DF2": 4.2, "RPBE": 4.4, "ωB97M-V": 1.3}, "spread_in_decades": 2.9}, {"celsius": 550, "log10_per_second": {"r²SCAN+rVV10": 5.1, "HSE06-D3(BJ)": 4.5, "rev-vdW-DF2": 6.0, "RPBE": 6.2, "ωB97M-V": 3.6}, "spread_in_decades": 2.4}, {"celsius": 700, "log10_per_second": {"r²SCAN+rVV10": 6.5, "HSE06-D3(BJ)": 5.9, "rev-vdW-DF2": 7.3, "RPBE": 7.4, "ωB97M-V": 5.2}, "spread_in_decades": 2.1}]}, {"of": "Backwards from the path's end over the saddle. The molecule can desorb instead, so this doesn't rank gases by how readily they react.", "rates": [{"celsius": 400, "log10_per_second": {"r²SCAN+rVV10": null, "HSE06-D3(BJ)": 8.2, "rev-vdW-DF2": null, "RPBE": null, "ωB97M-V": null}}]}]}, "states": {"about": "All of these are r²SCAN+rVV10's, unless a key names another method. An atom's number is its place in the cell, and a bonded neighbour is any atom within about 1.3 times the sum of the covalent radii, which at a saddle can be a mere contact. Energies count from the surface before the step, with any arriving gas far away. An imaginary wavenumber is from DFT's curvature along a direction that the optimiser's model gave, so its size is a lower limit. Stiff vibrations are the harmonic ones above 1300 cm⁻¹, of the atoms around the reacting bonds alone. A slab's gap and edges are those of the whole thin slab at its k-points, surface states and underside included, so they aren't the material's own. Those points omit Γ, so they can overstate even the slab's gap, and serve only to compare states. Where a molecule has no bound empty level, its LUMO is a state of its box. The dipole is the whole cell's, and is positive where its positive end is on top.", "in_order": [{"state": "the surface before the step", "is": "a minimum", "lengths_Å": {"N6–H125": 1.02}, "stiff_vibrations_per_cm": [3434], "bonded_neighbours_Å": {"N6": "H125 1.02, In17 2.16, In16 2.17, In20 2.17", "H125": "N6 1.02"}, "bader_charges_e": {"N6": -1.41, "H125": 0.34}, "gap_eV": {"r²SCAN+rVV10": 1.37, "HSE06-D3(BJ)": 1.98}, "band_edges_from_the_vacuum_eV": {"r²SCAN+rVV10": {"highest_filled": -4.44, "lowest_empty": -3.08}, "HSE06-D3(BJ)": {"highest_filled": -4.82, "lowest_empty": -2.84}}, "dipole_e_Å": 0.2}, {"state": "the arriving gas", "is": "a molecule of AlC₃H₉", "lengths_Å": {"Al127–C128": 1.95}, "bonded_neighbours_Å": {"Al127": "C136 1.95, C132 1.95, C128 1.95", "C128": "H130 1.09, H131 1.09, H129 1.10, Al127 1.95"}, "bader_charges_e": {"Al127": 2.35, "C128": -0.75}, "homo_lumo_gap_eV": {"r²SCAN+rVV10": 5.76, "HSE06-D3(BJ)": 6.41}}, {"state": "the path's start", "is": "a minimum", "energy_eV": -2.44, "lengths_Å": {"C128–H125": 2.42, "Al127–C128": 2.0, "N6–H125": 1.02, "Al127–N6": 4.12}, "bonded_neighbours_Å": {"N6": "H125 1.02, In17 2.14, In16 2.15, In20 2.16", "H125": "N6 1.02", "Al127": "N1 1.94, C128 2.00, C136 2.00, C132 2.00", "C128": "H129 1.10, H130 1.10, H131 1.10, Al127 2.00"}, "bader_charges_e": {"N6": -1.43, "H125": 0.37, "Al127": 2.42, "C128": -0.66, "sum over the atoms from the gas": -0.01}, "gap_eV": {"r²SCAN+rVV10": 1.32, "HSE06-D3(BJ)": 1.99}, "dipole_e_Å": -0.51, "other_bonds_since_the_reactants": "N1–Al127 formed"}, {"state": "the saddle", "is": "a saddle", "energy_eV": -0.91, "lengths_Å": {"C128–H125": 1.29, "Al127–C128": 2.34, "N6–H125": 1.48, "Al127–N6": 3.64}, "angles_deg": {"Al127–C128–H125": 81, "N6–H125–C128": 161}, "imaginary_wavenumber_per_cm": 1116, "bonded_neighbours_Å": {"N6": "In16 2.10, In17 2.11, In20 2.14", "H125": "C128 1.29", "Al127": "N1 1.86, C136 1.98, C132 1.98, C128 2.34", "C128": "H130 1.09, H131 1.09, H129 1.10, H125 1.29, Al127 2.34"}, "bader_charges_e": {"N6": -1.48, "H125": 0.34, "Al127": 2.41, "C128": -0.49}, "gap_eV": {"r²SCAN+rVV10": 1.29, "HSE06-D3(BJ)": 1.94}, "dipole_e_Å": -0.08, "other_bonds_since_the_reactants": "N1–Al127 formed"}, {"state": "the path's end", "is": "a minimum", "energy_eV": -1.42, "lengths_Å": {"C128–H125": 1.09, "Al127–C128": 4.22, "N6–H125": 2.6, "Al127–N6": 3.73}, "bonded_neighbours_Å": {"N6": "In16 2.08, In17 2.09, In20 2.12", "H125": "C128 1.09", "Al127": "N1 1.81, C132 1.96, C136 1.96", "C128": "H129 1.09, H131 1.09, H130 1.09, H125 1.09"}, "bader_charges_e": {"N6": -1.49, "H125": 0.04, "Al127": 2.37, "C128": -0.02}, "gap_eV": {"r²SCAN+rVV10": 1.26, "HSE06-D3(BJ)": 1.91}, "dipole_e_Å": 0.09, "other_bonds_since_the_reactants": "N1–Al127 formed"}, {"state": "the surface after the step", "is": "a minimum", "lengths_Å": {"Al127–N6": 3.46}, "bonded_neighbours_Å": {"N6": "In16 2.08, In17 2.09, In20 2.12", "Al127": "N1 1.82, C136 1.96, C132 1.96"}, "bader_charges_e": {"N6": -1.5, "Al127": 2.37}, "gap_eV": {"r²SCAN+rVV10": 1.26, "HSE06-D3(BJ)": 1.91}, "band_edges_from_the_vacuum_eV": {"r²SCAN+rVV10": {"highest_filled": -4.51, "lowest_empty": -3.25}, "HSE06-D3(BJ)": {"highest_filled": -4.93, "lowest_empty": -3.02}}, "dipole_e_Å": 0.07, "other_bonds_since_the_reactants": "N1–Al127 formed"}, {"state": "the leaving gas", "is": "a molecule of CH₄", "lengths_Å": {"C128–H125": 1.09}, "bonded_neighbours_Å": {"H125": "C128 1.09", "C128": "H130 1.09, H125 1.09, H131 1.09, H129 1.09"}, "bader_charges_e": {"H125": -0.01, "C128": 0.02}, "homo_lumo_gap_eV": {"r²SCAN+rVV10": 9.73, "HSE06-D3(BJ)": 10.18}}]}, "structures": {"about": "Positions in Å of the reacting groups and the atoms that hold them, with the vacuum along +z. The slab is periodic in its plane, so two bonded atoms may be printed a cell apart. The minima and saddles are r²SCAN+rVV10's.", "the path's start": "N1 4.09 0.00 17.79; N6 4.09 3.55 17.62; In16 5.08 1.74 17.03; In17 2.04 3.54 16.99; In20 5.07 5.38 17.03; H125 4.08 3.53 18.64; Al127 4.08 0.02 19.73; C128 4.20 1.90 20.42; H129 4.25 1.82 21.52; H130 5.08 2.48 20.14; H131 3.31 2.51 20.21; C132 2.40 -0.80 20.44; H133 2.43 -0.70 21.53; H134 1.45 -0.34 20.14; H135 2.30 -1.88 20.25; C136 5.65 -1.01 20.44; H137 5.57 -1.00 21.54; H138 5.72 -2.07 20.17; H139 6.62 -0.55 20.22", "the saddle": "N1 4.09 0.08 17.77; N6 4.09 3.45 17.74; In16 5.10 1.80 16.91; In17 2.11 3.54 17.02; In20 5.02 5.28 17.14; H125 4.05 2.75 19.05; Al127 4.08 0.33 19.62; C128 4.09 2.55 20.33; H129 3.98 1.78 21.11; H130 5.03 3.06 20.56; H131 3.27 3.24 20.56; C132 2.42 -0.30 20.51; H133 2.45 -0.08 21.58; H134 1.47 0.11 20.14; H135 2.35 -1.39 20.43; C136 5.73 -0.27 20.52; H137 5.74 0.01 21.58; H138 5.81 -1.36 20.49; H139 6.66 0.12 20.09", "the path's end": "N1 4.08 0.01 17.77; N6 4.09 3.49 17.77; In16 5.08 1.85 16.98; In17 2.13 3.55 17.05; In20 5.01 5.28 17.13; H125 5.57 3.50 19.91; Al127 4.10 0.23 19.57; C128 6.26 3.65 20.74; H129 5.99 3.02 21.58; H130 7.28 3.41 20.43; H131 6.22 4.70 21.05; C132 2.48 0.61 20.60; H133 2.32 1.69 20.65; H134 1.56 0.17 20.20; H135 2.58 0.26 21.63; C136 5.75 -0.14 20.57; H137 5.75 0.35 21.55; H138 5.82 -1.22 20.78; H139 6.67 0.14 20.06"}, "run_times": ["relaxations with the learned potential PET-MAD and D3(BJ) (126 atoms): 24 s on 8 vCPUs (Intel Xeon).", "search for the step's paths with the learned potential PET-MAD and D3(BJ), 2 runs (139 atoms): 956 to 2,264 s each on 16 vCPUs (Intel Xeon).", "r²SCAN+rVV10 relaxation in our DFT code, with the learned potential PET-MAD choosing the steps, 10 runs (126 to 139 atoms): 72 to 290 s each on 16 vCPUs (AMD EPYC, Intel Xeon).", "r²SCAN+rVV10 single point in our DFT code, with a search for lower electronic states, 13 runs (126 to 139 atoms): 130 to 281 s each on 16 vCPUs (AMD EPYC, Intel Xeon, Intel Xeon 6975P-C).", "r²SCAN+rVV10 relaxation of a molecule in our DFT code, with the learned potential PET-MAD choosing the steps, 2 runs (5 to 13 atoms): 23 to 49 s each on 8 vCPUs (AMD EPYC, Intel Xeon).", "r²SCAN+rVV10 single point of a molecule in our DFT code, with a search for lower electronic states, 2 runs (5 to 13 atoms): 16 to 24 s each on 8 vCPUs (AMD EPYC).", "r²SCAN+rVV10 search for saddles and their ends in our DFT code, with the learned potential PET-MAD choosing the steps (139 atoms): 2,060 s on 16 vCPUs (Intel Xeon).", "search for the lowest product with the learned potential PET-MAD and D3(BJ), 2 runs (139 atoms): 366 to 496 s each on 16 vCPUs (AMD EPYC).", "rev-vdW-DF2 single point in our DFT code, with a search for lower electronic states, 2 runs (126 to 134 atoms): 90 to 142 s each on 16 vCPUs (AMD EPYC).", "RPBE single point in our DFT code, with a search for lower electronic states, 2 runs (126 to 134 atoms): 94 to 158 s each on 16 vCPUs (AMD EPYC).", "HSE06-D3(BJ) single point in our DFT code, with a search for lower electronic states, 2 runs (126 to 134 atoms): 30 to 34 s each on one H100.", "ωB97M-V single point in our DFT code, with a search for lower electronic states, 2 runs (126 to 134 atoms): 74 s each on one H100.", "rev-vdW-DF2 single point of a molecule in our DFT code, with a search for lower electronic states, 2 runs (5 to 13 atoms): 16 to 17 s each on 8 vCPUs (AMD EPYC).", "RPBE single point of a molecule in our DFT code, with a search for lower electronic states, 2 runs (5 to 13 atoms): 10 to 12 s each on 8 vCPUs (AMD EPYC).", "HSE06-D3(BJ) single point of a molecule in our DFT code, with a search for lower electronic states, 2 runs (5 to 13 atoms): 18 to 24 s each on 8 vCPUs (AMD EPYC).", "ωB97M-V single point of a molecule in our DFT code, with a search for lower electronic states, 2 runs (5 to 13 atoms): 51 to 65 s each on 8 vCPUs (AMD EPYC, Intel Xeon).", "rev-vdW-DF2 single points on 4 structures in our DFT code, with a search for lower electronic states (139 atoms): 946 s on 16 vCPUs (Intel Xeon).", "RPBE single points on 4 structures in our DFT code, with a search for lower electronic states (139 atoms): 364 s on 16 vCPUs (AMD EPYC).", "HSE06-D3(BJ) single points on 4 structures in our DFT code, with a search for lower electronic states (139 atoms): 104 s on one H100.", "ωB97M-V single points on 4 structures in our DFT code, with a search for lower electronic states (139 atoms): 307 s on one H100.", "r²SCAN+rVV10 force constants by finite differences in our DFT code, 5 runs (126 to 139 atoms): 1,072 to 5,707 s each on 16 vCPUs (AMD EPYC, Intel Xeon).", "r²SCAN+rVV10 force constants by finite differences in our DFT code, 2 runs (5 to 13 atoms): 209 to 227 s each on 8 vCPUs (AMD EPYC, Intel Xeon)."]}